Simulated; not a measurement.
{"material": "amorphous SiO₂/largely crystalline HfO₂ with an oxide layer of 50% Ca and 50% V", "family": "dipole layers between amorphous silica and largely crystalline hafnia", "design": {"dopant": "V", "codopant": "Ca", "share": 50}, "added_cations_1e14_per_cm2": {"Ca": 3.63, "V": 3.63}, "method": "Learned potentials made this structure. NEP89 quenched the two films, and PET-MAD relaxed them, and then, with every mass set to 25 u, melted the middle of the stack at 5000 K, held it at 3200 K for 4.5 ps, cooled it to 1400 K in 9 ps and then to 100 K, and relaxed it. r²SCAN at 500 eV (PAW, Γ point, dipole correction) then relaxed it for up to 12 steps, towards 0.12 eV/Å. Atoms tagged 0 stayed where the potentials put them, and those tagged 2 moved as one body. The undoped stacks' and crystalline oxides' values were calculated beforehand in the DFT code, with the same PAW files. A threshold shift is the vacuum step of a blank, which is the same stack with a layer of HfO₂, less this stack's.", "check_against_measurements": "This method missed its check: for six elements, differences between mean shifts were 0.32 V off, where 0.25 was allowed and predicting no change gives 0.44. That supports a large change's direction, and not its size. The other quantities are unchecked. No measured shift was compared for Ca. No measured shift was compared for V.", "limits": "There is no silicon channel, gate metal or fixed charge, and the layer was put at the interface by hand. The potentials have no explicit long-range electrostatics. PET-MAD's energies favour large dipoles more than r²SCAN's do, so it probably exaggerates differences between layers. The slab's free faces can set its gap. The melt's height is fixed by an assumed volume for each oxide, which the added thickness mostly repeats.", "note": "This is one small glass. Its step scatters from glass to glass by 0.6 to 1.2 V, depending on the layer, so only the mean of many is a prediction. A state's shares are as the DFT code divides it among the atoms, and another division would give other shares.", "zero_of_the_shifts": "The blank only adds HfO₂ to HfO₂, which should shift nothing, yet its vacuum step lies 0.26 ± 0.05 V from that of the stack with no layer, for an unknown cause. So the zero of these shifts is unsure by about that much, and those from the blank were mostly more negative than the measured ones.", "threshold_shift_of_all_cells_V": {"mean": -0.454, "standard_error": 0.074, "cells": 126, "mean_from_the_stack_with_no_layer": -0.197}, "r2SCAN": {"vacuum_step_hafnia_less_silica_eV": -1.294, "slab_gap_eV": 2.228, "highest_filled_state_shares": {"Si": 0.0, "O": 0.96, "Hf": 0.01, "Ca": 0.01, "V": 0.02}, "lowest_empty_state_shares": {"Si": 0.02, "O": 0.27, "Hf": 0.0, "Ca": 0.0, "V": 0.71}, "threshold_shift_V": -0.539, "largest_force_left_eV_per_angstrom": 0.11, "dopants": {"Ca": {"effective_coordination_number": 5.04, "oxygen_bond_angstrom": 2.359, "share_of_its_oxygens_on_Si": 0.39, "share_of_its_oxygens_on_Hf": 0.39}, "V": {"effective_coordination_number": 4.0, "oxygen_bond_angstrom": 1.743, "share_of_its_oxygens_on_Si": 0.33, "share_of_its_oxygens_on_Hf": 0.44}}, "Si_O_Si_bridges": 43, "oxygens_on_one_Si": 10, "O_O_bonds": 0}, "structure_from_the_learned_potentials": {"cell_angstrom": [10.5, 10.5, 29.0], "elements": "Si O O O O Si O Si O O O O O O O O Si O O O O Si Si O Si Si Si Si O O O O O O O O O Si O O O Si Si O O O Si O Si Si Si Si O O Si O O O O O O O Si Si O O Si Si O Si O O Hf O O O Hf O O Hf O Hf Hf Hf O O O Hf Hf Hf O O O O O O O O O O O Hf O Hf Hf O O O Hf Hf O Hf O Hf O O O O O Hf Hf O O O O O Hf O O O O Hf Hf O Hf O O O O O O O Hf Hf O O O Ca V O O Ca O O O O O O O V V Ca O V O Ca", "tags": "1111100110011010000000000111011101111111110010011001101101101011000000012121111111212112121212121221222211211111112122222122211122122111222212221111111111111111111111", "positions_angstrom": [[1.955, 9.487, 11.116], [6.39, 4.255, 11.009], [0.967, 9.771, 20.154], [1.809, 5.81, 9.491], [4.07, 0.298, 10.097], [8.188, 0.898, 6.662], [1.486, 5.811, 5.014], [4.014, 0.799, 11.631], [9.348, 3.302, 14.431], [5.612, 6.841, 7.01], [10.018, 4.666, 8.273], [9.077, 3.762, 10.483], [8.566, 9.112, 10.262], [2.063, 1.444, 7.634], [7.591, 0.932, 10.789], [3.98, 1.221, 5.685], [5.26, 0.381, 6.256], [0.76, 6.857, 7.329], [5.217, 0.581, 7.856], [10.128, 4.132, 5.766], [8.543, 2.496, 6.989], [6.962, 6.324, 7.809], [1.515, 7.2, 5.923], [6.756, 0.891, 5.85], [4.861, 9.972, 8.964], [2.904, 3.518, 10.879], [10.369, 2.734, 10.523], [7.056, 0.932, 12.379], [9.312, 0.175, 5.688], [10.326, 2.178, 12.066], [8.218, 4.884, 12.684], [2.877, 4.822, 11.831], [3.102, 7.544, 6.136], [0.647, 9.119, 11.991], [6.183, 5.285, 8.778], [2.852, 10.307, 12.235], [6.215, 9.504, 9.658], [7.876, 3.776, 13.798], [1.566, 10.351, 9.821], [10.317, 1.618, 9.293], [4.432, 6.242, 10.52], [5.243, 4.916, 10.028], [1.259, 4.335, 5.727], [4.125, 8.691, 8.271], [10.132, 7.298, 10.247], [7.865, 5.227, 6.943], [2.407, 1.551, 6.003], [1.234, 6.595, 12.033], [0.042, 2.363, 13.675], [0.943, 5.465, 8.15], [9.067, 4.085, 7.022], [7.643, 10.263, 9.618], [9.309, 7.546, 12.961], [0.387, 9.993, 7.553], [10.449, 7.616, 11.881], [1.254, 8.023, 18.438], [1.448, 0.438, 5.307], [5.436, 0.715, 12.333], [3.373, 2.261, 11.766], [7.754, 7.709, 8.242], [1.392, 3.295, 10.299], [8.077, 10.421, 8.008], [7.936, 4.779, 11.093], [8.603, 7.581, 9.743], [0.643, 8.482, 5.37], [5.111, 9.277, 5.931], [0.287, 9.986, 5.93], [4.492, 8.036, 6.814], [2.027, 2.975, 5.27], [0.948, 0.635, 8.554], [1.867, 4.512, 7.23], [7.319, 2.391, 13.125], [8.563, 9.664, 22.448], [8.748, 5.88, 20.035], [4.682, 9.657, 23.934], [6.192, 2.556, 19.792], [7.848, 2.753, 18.546], [3.755, 0.964, 18.323], [3.131, 1.178, 14.714], [2.332, 6.336, 18.687], [6.717, 4.616, 18.255], [5.151, 7.941, 19.802], [0.728, 0.903, 23.545], [2.441, 9.72, 18.494], [7.448, 0.915, 22.165], [4.222, 3.617, 15.157], [1.471, 4.467, 18.498], [5.98, 0.91, 23.558], [5.702, 3.946, 16.481], [3.32, 6.148, 22.454], [3.788, 7.863, 18.415], [1.873, 9.65, 23.972], [9.487, 3.801, 18.087], [4.682, 6.152, 23.936], [3.621, 5.991, 20.262], [1.874, 6.148, 23.973], [0.94, 2.6, 20.107], [7.127, 6.164, 23.986], [1.877, 2.649, 23.972], [8.445, 6.008, 17.122], [4.732, 4.408, 21.97], [0.73, 7.901, 23.549], [4.728, 0.905, 21.973], [0.729, 4.401, 23.548], [2.397, 2.587, 18.599], [3.689, 9.675, 20.301], [4.685, 2.66, 23.927], [6.138, 6.184, 20.098], [7.834, 9.481, 18.264], [10.389, 8.069, 19.938], [10.478, 0.978, 14.458], [4.935, 0.933, 19.909], [6.155, 9.868, 19.447], [10.375, 4.358, 19.86], [9.975, 0.915, 21.961], [3.641, 2.702, 20.311], [9.98, 7.909, 21.965], [4.732, 7.9, 21.976], [9.932, 9.664, 23.919], [5.979, 4.41, 23.56], [8.565, 6.164, 22.454], [2.624, 9.276, 16.492], [7.45, 7.912, 22.168], [7.128, 2.662, 23.98], [7.125, 9.662, 23.978], [7.885, 9.537, 16.302], [5.127, 4.438, 19.828], [6.613, 7.708, 18.246], [2.201, 0.9, 22.157], [9.934, 6.158, 23.927], [8.739, 0.91, 18.289], [8.563, 2.665, 22.45], [3.318, 9.651, 22.455], [8.89, 9.711, 20.296], [10.256, 0.9, 19.831], [1.191, 0.889, 18.28], [9.977, 4.412, 21.964], [2.206, 7.899, 22.164], [7.45, 4.417, 22.17], [2.202, 4.4, 22.159], [8.881, 2.674, 20.347], [9.936, 2.66, 23.921], [5.981, 7.908, 23.563], [3.318, 2.652, 22.45], [6.742, 2.327, 16.822], [1.386, 3.271, 13.963], [2.765, 8.148, 10.719], [1.684, 9.932, 14.404], [3.088, 7.608, 15.835], [9.046, 7.93, 18.495], [4.682, 7.266, 15.645], [7.787, 8.328, 14.338], [6.974, 4.389, 14.967], [2.193, 6.211, 16.624], [1.984, 2.856, 16.534], [7.9, 6.285, 10.456], [7.659, 10.364, 13.404], [0.81, 6.22, 20.139], [2.39, 7.793, 14.346], [2.758, 2.724, 15.016], [7.756, 6.347, 18.552], [0.405, 4.622, 16.4], [4.082, 3.778, 9.762], [2.607, 6.368, 10.921], [4.194, 4.058, 18.05], [8.312, 0.979, 15.396]]}, "structure_after_r2SCAN": {"cell_angstrom": [10.5, 10.5, 29.0], "elements": "Si O O O O Si O Si O O O O O O O O Si O O O O Si Si O Si Si Si Si O O O O O O O O O Si O O O Si Si O O O Si O Si Si Si Si O O Si O O O O O O O Si Si O O Si Si O Si O O Hf O O O Hf O O Hf O Hf Hf Hf O O O Hf Hf Hf O O O O O O O O O O O Hf O Hf Hf O O O Hf Hf O Hf O Hf O O O O O Hf Hf O O O O O Hf O O O O Hf Hf O Hf O O O O O O O Hf Hf O O O Ca V O O Ca O O O O O O O V V Ca O V O Ca", "tags": "1111100110011010000000000111011101111111110010011001101101101011000000012121111111212112121212121221222211211111112122222122211122122111222212221111111111111111111111", "positions_angstrom": [[1.958, 9.401, 11.041], [6.476, 4.234, 11.015], [1.649, 9.222, 19.661], [1.841, 5.742, 9.485], [4.053, 0.327, 10.044], [8.188, 0.898, 6.662], [1.486, 5.811, 5.014], [4.036, 0.735, 11.601], [9.666, 3.054, 14.276], [5.612, 6.841, 7.01], [10.018, 4.666, 8.273], [9.121, 3.654, 10.37], [8.564, 9.062, 10.243], [2.063, 1.444, 7.634], [7.636, 0.917, 10.697], [3.98, 1.221, 5.685], [5.26, 0.381, 6.256], [0.76, 6.857, 7.329], [5.217, 0.581, 7.856], [10.128, 4.132, 5.766], [8.543, 2.496, 6.989], [6.962, 6.324, 7.809], [1.515, 7.2, 5.923], [6.756, 0.891, 5.85], [4.861, 9.972, 8.964], [2.933, 3.437, 10.847], [10.427, 2.674, 10.426], [7.113, 0.824, 12.275], [9.312, 0.175, 5.688], [10.468, 2.044, 11.924], [8.484, 4.715, 12.575], [2.839, 4.719, 11.812], [3.102, 7.544, 6.136], [0.689, 9.01, 11.966], [6.169, 5.301, 8.789], [2.918, 10.161, 12.133], [6.205, 9.485, 9.665], [8.209, 3.576, 13.674], [1.544, 10.351, 9.825], [10.294, 1.594, 9.2], [4.458, 6.171, 10.602], [5.293, 4.878, 10.067], [1.259, 4.335, 5.727], [4.125, 8.691, 8.271], [10.197, 7.298, 10.12], [7.865, 5.227, 6.943], [2.407, 1.551, 6.003], [1.203, 6.492, 11.99], [0.339, 2.131, 13.501], [0.943, 5.465, 8.15], [9.067, 4.085, 7.022], [7.651, 10.215, 9.59], [9.245, 7.418, 12.767], [0.387, 9.993, 7.553], [10.448, 7.535, 11.782], [1.944, 7.466, 17.947], [1.448, 0.438, 5.307], [5.487, 0.74, 12.235], [3.35, 2.181, 11.781], [7.754, 7.709, 8.242], [1.46, 3.205, 10.181], [8.077, 10.421, 8.008], [8.041, 4.697, 11.028], [8.64, 7.546, 9.699], [0.643, 8.482, 5.37], [5.111, 9.277, 5.931], [0.287, 9.986, 5.93], [4.492, 8.036, 6.814], [2.027, 2.975, 5.27], [0.948, 0.635, 8.554], [1.867, 4.512, 7.23], [7.55, 2.218, 13.052], [9.283, 9.123, 21.968], [9.467, 5.373, 19.56], [5.402, 9.116, 23.455], [6.863, 2.013, 19.317], [8.519, 2.222, 18.078], [4.417, 0.442, 17.855], [3.494, 0.771, 14.324], [3.062, 5.798, 18.167], [7.378, 4.081, 17.827], [5.83, 7.38, 19.339], [1.448, 0.361, 23.066], [3.109, 9.184, 18.076], [8.168, 0.374, 21.685], [4.773, 3.104, 14.71], [2.124, 3.968, 18.001], [6.7, 0.369, 23.079], [6.187, 3.379, 16.148], [4.04, 5.607, 21.974], [4.492, 7.36, 17.918], [2.593, 9.109, 23.493], [10.151, 3.266, 17.632], [5.402, 5.61, 23.456], [4.341, 5.507, 19.779], [2.595, 5.606, 23.493], [1.614, 2.073, 19.641], [7.848, 5.622, 23.507], [2.598, 2.107, 23.492], [9.183, 5.44, 16.66], [5.452, 3.866, 21.491], [1.45, 7.359, 23.07], [5.448, 0.364, 21.494], [1.45, 3.859, 23.069], [3.043, 2.06, 18.168], [4.368, 9.138, 19.831], [5.405, 2.118, 23.448], [6.86, 5.653, 19.684], [8.463, 8.94, 17.827], [11.073, 7.503, 19.44], [10.828, 0.709, 14.206], [5.611, 0.402, 19.435], [6.816, 9.311, 19.008], [11.071, 3.841, 19.383], [10.695, 0.373, 21.482], [4.326, 2.156, 19.847], [10.7, 7.368, 21.486], [5.453, 7.358, 21.496], [10.653, 9.122, 23.44], [6.699, 3.869, 23.081], [9.286, 5.622, 21.974], [3.211, 8.804, 16.035], [8.171, 7.37, 21.689], [7.848, 2.12, 23.501], [7.845, 9.12, 23.498], [8.283, 9.061, 15.909], [5.844, 3.932, 19.41], [7.292, 7.118, 17.778], [2.922, 0.359, 21.678], [10.654, 5.617, 23.447], [9.386, 0.372, 17.812], [9.284, 2.123, 21.97], [4.038, 9.11, 21.976], [9.59, 9.175, 19.822], [10.917, 0.358, 19.345], [1.851, 0.356, 17.807], [10.697, 3.871, 21.485], [2.926, 7.357, 21.684], [8.17, 3.876, 21.69], [2.922, 3.858, 21.679], [9.56, 2.134, 19.865], [10.656, 2.119, 23.442], [6.701, 7.366, 23.083], [4.038, 2.11, 21.971], [7.306, 1.803, 16.398], [1.677, 3.022, 13.818], [2.718, 8.056, 10.597], [1.956, 9.567, 14.244], [3.743, 7.261, 15.257], [9.723, 7.41, 17.994], [5.382, 7.19, 14.945], [7.502, 7.972, 14.076], [7.352, 4.255, 14.833], [3.003, 5.796, 16.073], [2.618, 2.414, 16.147], [8.006, 6.197, 10.378], [7.644, 10.131, 13.176], [1.537, 5.686, 19.66], [2.962, 7.5, 13.82], [3.236, 2.346, 14.584], [8.466, 5.791, 18.068], [0.923, 4.215, 15.936], [4.163, 3.708, 9.801], [2.619, 6.292, 10.931], [4.783, 3.638, 17.67], [8.671, 0.495, 15.004]]}, "run_times": ["melt and quench of 2 cells with the learned potential PET-MAD, 64 runs (166 atoms): 2,355 to 5,177 s each on 4 vCPUs (AMD EPYC, Intel Xeon).", "r²SCAN relaxation, 128 runs (166 atoms): 123 to 894 s each on 16 vCPUs (AMD EPYC, Intel Xeon).", "HSE06 single point, 4 runs (166 atoms): 862 to 1,132 s each on 16 vCPUs (Intel Xeon)."]}